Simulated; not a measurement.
{"material": "amorphous Si₅₂C₄₈ at 2.343 g/cm³", "family": "covalent amorphous films", "design": {"base": "Si", "second": "C", "second_percent": 48, "third": null, "third_percent": 0, "fourth": null, "fourth_percent": 0, "packing": 91}, "nominal_atomic_percent": {"C": 48.0, "Si": 52.0}, "method": "One cell of this glass, which learned potentials quenched from the melt and DFT then relaxed. One cell's values scatter about the glass's. Springs hindered gas molecules from forming while it was hot, and where there is Si they also hinder any O from bonding to C or H. The density is an input. So fast a quench leaves far more dangling bonds than a real film has, and the composition may really crystallise or unmix. VASP then calculated the cells in r²SCAN+rVV10 at one k-point, without spin. A cell counts as relaxed if no force is over 0.15 eV/Å. A learned potential proposes how the ions follow a strain or a field, and directions in which it slides are pinned. That can leave one cell's modulus a fifth too high. The moduli are Voigt's averages, an upper bound. Neighbours are counted within 0.4 Å of the sum of their covalent radii but not across four-membered rings, and their means are over the atoms other than hydrogen. The mean bond length averages each kind of bond's median, and leaves out bonds to hydrogen. The formation energy is from the elements' crystals and molecules, whose runs had their own cutoff and k-meshes, with no correction. The electrons' responses are plain r²SCAN's. The spectrum is of independent electrons on a finer mesh, with the empty bands raised by HSE06's shift. The index is at 633 nm, from ε∞ in a finite field, with that spectrum's dispersion. A defect's absorption can pull a cell's index below √ε∞.", "check_against_measurements": {"summary": "Against measurements on deposited films, at their measured densities, this method's mean error, and its root-mean-square error in a change, were: Young's modulus 15% high and 31% (9 cases, and 4 with no value); index 31% high and 76% (10 cases, and 7 with no value); dielectric constant κ 4% low and 23% (13 cases, and 1 with no value). Over amorphous materials of all sorts, they were 1% high and 2% for 50 bond lengths, and 1% high and 13% for 53 coordination numbers. The index did no better than predicting no change. No formation energy or thermal conductivity was compared.", "properties": {"Young's modulus": {"bar": "missed, with an error in a change of 31%, against a bar of 22% and 143% for predicting no change", "least_change_taken_as_resolved": "37%"}, "dielectric constant κ": {"bar": "missed, with an error in a change of 23%, against a bar of 15% and 40% for predicting no change", "least_change_taken_as_resolved": "27%"}, "mean bond length": {"bar": "missed, with an error in a change of 2.7% among films, against a bar of 2% and 22% for predicting no change", "least_change_taken_as_resolved": "4%"}, "mean coordination number": {"bar": "missed, with an error in a change of 13% (15% among films), against a bar of 10% and 69% for predicting no change", "least_change_taken_as_resolved": "17%"}}, "failed": {"refractive index": "an error in a change of 76%, against a bar of 3.5% and 18% for predicting no change"}}, "doubts": ["Its gap in r²SCAN is under 0.25 eV on the spectrum's finer mesh, and defect levels often inflate such a cell's ε∞, which here is 9.9."], "atoms_in_the_cell": {"C": 48, "Si": 52}, "density_g_per_cm3": 2.343, "youngs_modulus_gpa": 167.998, "mean_coordination": 3.7, "mean_bond_length_angstrom": 1.944, "formation_energy_ev_per_atom": 0.432, "pressure_gpa": -3.389, "bulk_modulus_gpa": 100.421, "shear_modulus_gpa": 68.785, "electronic_dielectric_constant": 9.936, "hse06_gap_between_levels_at_gamma_ev": 0.808, "failures": [], "structure_from_the_learned_potential": {"cubic_cell_side_angstrom": 11.302, "positions_angstrom": {"C": [[4.102, 1.788, 4.857], [1.276, 6.667, 0.929], [10.933, 5.067, 2.97], [10.225, 5.486, 0.168], [9.18, 4.871, 10.878], [1.178, 3.413, 0.897], [10.167, 1.046, 1.275], [10.218, 8.071, 2.196], [1.7, 4.778, 9.839], [6.76, 9.734, 8.779], [9.423, 7.662, 7.669], [6.081, 0.32, 6.01], [2.771, 7.419, 6.336], [8.957, 1.101, 4.434], [5.575, 7.735, 6.905], [5.893, 6.757, 3.476], [4.724, 1.088, 6.22], [0.265, 9.183, 10.766], [4.268, 9.478, 4.404], [0.655, 9.109, 7.554], [5.262, 5.742, 0.596], [4.16, 7.974, 9.842], [2.027, 11.022, 5.589], [7.721, 9.238, 9.842], [1.741, 2.453, 6.672], [6.593, 9.821, 3.267], [3.868, 9.63, 7.508], [4.78, 1.157, 3.659], [2.811, 7.959, 9.576], [8.421, 1.016, 7.454], [10.854, 10.079, 4.484], [8.542, 5.757, 5.358], [4.121, 7.916, 1.743], [10.505, 11.13, 2.006], [0.285, 0.49, 8.932], [7.819, 5.223, 8.394], [5.922, 4.787, 11.204], [1.705, 8.25, 3.578], [0.75, 1.861, 3.762], [11.29, 6.924, 5.264], [7.912, 9.718, 3.009], [10.335, 3.704, 5.561], [1.981, 1.917, 9.837], [7.081, 3.178, 5.391], [8.038, 4.014, 7.841], [6.494, 6.916, 6.465], [0.771, 1.323, 10.097], [6.122, 4.082, 5.068]], "Si": [[5.533, 10.874, 4.338], [4.151, 8.514, 6.004], [9.219, 8.973, 8.789], [9.368, 10.835, 3.596], [3.034, 3.812, 7.061], [4.637, 6.065, 2.353], [5.131, 1.583, 1.964], [4.282, 3.689, 5.017], [7.267, 7.801, 11.057], [4.535, 2.096, 7.85], [6.45, 0.358, 0.466], [10.517, 9.539, 0.935], [10.371, 2.172, 4.551], [8.296, 10.318, 11.265], [2.854, 4.947, 3.62], [11.162, 8.338, 3.896], [8.594, 1.5, 0.553], [0.764, 5.048, 0.021], [0.948, 3.72, 2.733], [9.436, 3.076, 10.376], [1.248, 5.108, 8.142], [4.934, 3.179, 0.007], [7.618, 1.417, 5.651], [0.286, 10.482, 6.178], [8.415, 8.418, 1.79], [4.992, 7.549, 0.153], [2.412, 7.494, 2.1], [10.389, 0.964, 7.48], [6.995, 11.092, 7.635], [11.229, 2.122, 0.248], [3.359, 11.205, 6.928], [1.868, 6.823, 4.922], [0.645, 11.277, 3.202], [0.03, 3.159, 7.033], [5.917, 1.664, 9.732], [10.803, 6.392, 1.692], [6.72, 5.938, 4.859], [2.476, 9.904, 4.084], [2.098, 1.541, 5.092], [7.978, 2.365, 8.707], [8.189, 6.532, 7.066], [1.965, 1.264, 8.137], [5.265, 8.455, 3.165], [5.198, 8.801, 8.439], [11.279, 9.965, 9.11], [7.488, 5.501, 10.29], [10.306, 5.431, 4.666], [11.117, 7.452, 7.08], [1.407, 7.838, 10.798], [2.387, 8.49, 7.771], [8.574, 4.061, 6.033], [2.534, 3.392, 10.794]]}}, "structure_relaxed_by_dft": {"cubic_cell_side_angstrom": 11.302, "positions_angstrom": {"C": [[4.065, 1.833, 4.844], [1.238, 6.62, 0.984], [10.918, 4.958, 2.972], [10.196, 5.437, 0.196], [9.148, 4.848, 10.859], [1.197, 3.342, 0.906], [10.124, 0.918, 1.202], [10.04, 7.932, 2.322], [1.706, 4.783, 9.878], [6.733, 9.802, 8.771], [9.429, 7.687, 7.638], [6.094, 0.333, 5.951], [2.782, 7.454, 6.305], [8.941, 1.12, 4.367], [5.624, 7.816, 6.837], [6.357, 6.933, 3.184], [4.727, 1.108, 6.2], [0.206, 9.143, 10.859], [4.267, 9.492, 4.391], [0.652, 9.095, 7.582], [5.297, 5.775, 0.524], [4.137, 8.012, 9.839], [2.009, 11.035, 5.606], [7.757, 9.349, 9.796], [1.733, 2.468, 6.678], [6.562, 9.942, 3.195], [3.852, 9.639, 7.527], [4.731, 1.214, 3.631], [2.781, 7.976, 9.605], [8.427, 1.034, 7.407], [10.852, 10.067, 4.513], [8.607, 5.773, 5.326], [4.122, 7.87, 1.759], [10.475, 11.055, 2.016], [0.308, 0.457, 8.929], [7.853, 5.265, 8.37], [5.969, 4.815, 11.149], [1.671, 8.26, 3.569], [0.748, 1.868, 3.747], [0.008, 6.891, 5.286], [7.876, 9.656, 3.091], [10.345, 3.685, 5.568], [2.01, 1.882, 9.853], [7.105, 3.238, 5.326], [8.053, 4.024, 7.841], [6.547, 6.997, 6.36], [0.791, 1.292, 10.097], [6.143, 4.168, 5.009]], "Si": [[5.495, 10.942, 4.3], [4.161, 8.545, 6.003], [9.238, 8.998, 8.759], [9.35, 10.792, 3.627], [3.014, 3.842, 7.074], [4.795, 6.087, 2.293], [5.189, 1.693, 1.98], [4.312, 3.731, 5.052], [7.289, 7.846, 11.119], [4.456, 2.014, 7.86], [6.484, 0.405, 0.48], [10.336, 9.42, 1.009], [10.356, 2.207, 4.495], [8.199, 10.201, 0.089], [2.931, 4.997, 3.613], [11.121, 8.297, 3.935], [8.544, 1.619, 0.702], [0.746, 4.978, 0.055], [0.974, 3.668, 2.726], [9.413, 3.053, 10.395], [1.198, 5.118, 8.184], [4.959, 3.196, 0.003], [7.605, 1.465, 5.597], [0.286, 10.461, 6.215], [8.084, 7.962, 2.254], [5.007, 7.602, 0.124], [2.388, 7.449, 2.13], [10.402, 0.957, 7.484], [7.048, 11.054, 7.526], [11.225, 2.091, 0.224], [3.381, 11.193, 6.884], [1.865, 6.862, 4.917], [0.641, 11.263, 3.203], [0.029, 3.174, 7.061], [5.936, 1.657, 9.756], [10.765, 6.329, 1.725], [6.84, 6.022, 4.788], [2.448, 9.907, 4.073], [2.077, 1.561, 5.094], [7.981, 2.363, 8.686], [8.196, 6.555, 7.039], [1.967, 1.283, 8.139], [5.26, 8.551, 3.096], [5.207, 8.798, 8.416], [11.291, 9.925, 9.161], [7.52, 5.553, 10.239], [10.351, 5.391, 4.672], [11.146, 7.403, 7.119], [1.39, 7.826, 10.869], [2.383, 8.481, 7.765], [8.591, 4.08, 6.023], [2.541, 3.372, 10.785]]}}, "run_times": ["melt and quenches on learned NEPs in LAMMPS, and an anneal on PET-MAD-S 1.6, 6 runs (100 atoms): 2,291 to 4,626 s each on 4 vCPUs (AMD EPYC, Intel Xeon).", "r²SCAN+rVV10 relaxation in VASP, 6 runs (100 atoms): 429 to 1,365 s each on 16 vCPUs (AMD EPYC).", "r²SCAN response to a field in VASP, 3 runs (100 atoms): 940 to 1,481 s each on 16 vCPUs (AMD EPYC, Intel Xeon).", "a step, with no result: 10,833 s on 16 vCPUs (AMD EPYC).", "r²SCAN+rVV10 elastic constants in VASP, 6 runs (100 atoms): 565 to 2,413 s each on 16 vCPUs (AMD EPYC, Intel Xeon).", "HSE06 levels in VASP, 4 runs (100 atoms): 91 to 1,479 s each on 16 vCPUs (AMD EPYC, Intel Xeon).", "r²SCAN optical spectrum in VASP, 4 runs (100 atoms): 304 to 652 s each on 16 vCPUs (AMD EPYC).", "r²SCAN+rVV10 force constants in VASP, 2 runs (100 atoms): 458 to 552 s each on 16 vCPUs (Intel Xeon).", "r²SCAN response to a field in VASP, with no result: 96 s on 16 vCPUs (AMD EPYC)."]}